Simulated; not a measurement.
{"formula": "Cu2Hg0.75Co0.25GeS4", "space_group": "I-42m", "property": "random alloy", "of": {"alloy": "Cu2Hg1-xCoxGeS4", "x": 0.25}, "method": {"name": "r²SCAN on a special quasirandom cell of 128 atoms, at 0 K and without the entropy of mixing; the gap is HSE06's without spin–orbit coupling, from that cell's highest filled level to its lowest empty one", "program": "The DFT code, and icet 4.0 for the arrangement", "known_error": "We have no test on such alloys, and in our tests on seven alloys with a gap and no moments, whose interaction parameters were between 0 and 0.25 eV, those lay 0.03 eV from measured or fitted values on average, usually above."}, "notes": ["In our tests two codes' mixing energies differed by up to 1.3 meV per atom, which here would be 0.06 eV in the interaction parameter.", "Without a U, r²SCAN's gap in a compound with moments on an open d shell can be several times too narrow, or missing.", "r²SCAN can choose the wrong magnetic order for an end member, or give one to a crystal that really has none.", "Spin–orbit coupling is left out, which may narrow the gap.", "The cell holds only 4 Co atoms, so it is a rough stand-in for a random alloy.", "The distances are means over each shared site's 4 nearest atoms.", "Our list of phases has no other structure of this formula, so none was compared."], "values": {"band_gap_eV": null, "mixing_energy_meV_per_atom": 3.4, "interaction_parameter_eV_per_shared_site": 0.146, "formation_energy_eV_per_atom": -0.394, "net_spin_moment_μB_per_atom": 0.0, "mean_sizes_of_spin_moments_in_atomic_spheres_μB": {"Co": 2.28}, "density_g_per_cm3": 5.27, "volume_Å3_per_atom": 19.43, "volume_above_vegards_law_percent": -0.1, "mean_nearest_neighbour_distances_Å": {"Hg–S": 2.56, "Co–S": 2.32}}, "structure": {"cell": {"a": 5.432, "c": 10.534}, "sites": [["Cu", "4d", 0, 0.5, 0.25], [{"Hg": 0.75, "Co": 0.25}, "2a", 0, 0, 0], ["Ge", "2b", 0, 0, 0.5], ["S", "8i", 0.2306, 0.2306, 0.3675]], "relaxed_in": "r²SCAN", "starting_structure": "one between the relaxed Cu2HgGeS4 and Cu2CoGeS4, both begun in the structure of Cu2HgGeS4, which is a measured one from the Crystallography Open Database"}, "ground_state": {"method": "r²SCAN", "program": "dft", "energy_above_hull_meV_per_atom": 5}, "notes_on_the_results": {"notes": ["Its gap in HSE06 has no value. The magnetic cell is over our size limit for HSE06, of about 1370 valence electrons.", "The cell's spins were started in the antiferromagnetic order that was found for Cu2CoGeS4. No other start was tried, so a lower state may exist, and a real alloy's spins may be disordered. The mixing energy is taken from each end member's own lowest state, which for Cu2HgGeS4 has no moments.", "The search for the arrangement kept half of the Co atoms on the sites of each direction of spin, as a random alloy has them on average.", "The structure is the supercell's average, in Cu2HgGeS4's symmetry, and the atoms lie up to 0.23 Å from its sites. A learned potential took the relaxation's first steps, and DFT finished it.", "The formation energy is relative to fcc Cu, ferromagnetic fcc Co (lower in r²SCAN than its usual form), solid Hg, diamond Ge and orthorhombic S₈."]}, "run_times": {"this_property": ["r²SCAN single point, 16 runs: from 6 s (8 atoms, 75 k-points, spin-polarised, light settings) to 28 s (16 atoms, 64 k-points, spin-polarised, light settings) on 4 vCPUs, summing to 4.0 min.", "r²SCAN single point, 3 runs (spin-polarised): from 12 s (16 atoms, 64 k-points, light settings) to 18 min (128 atoms, 18 k-points) on 16 vCPUs, summing to 19 min.", "r²SCAN relaxation, 3 runs (8 atoms): from 7 s (147 k-points, 4 steps) to 25 s (147 k-points, spin-polarised, 5 steps) on 4 vCPUs, summing to 53 s.", "r²SCAN relaxation (128 atoms, 12 k-points, spin-polarised, 4 steps): 31 min on 16 vCPUs (Intel Xeon).", "r²SCAN single point with band energies, 3 runs (8 atoms, 147 k-points): from 5 s (bands at 3 k-points) to 17 s (bands at 90 k-points) on 4 vCPUs (AMD EPYC), summing to 31 s.", "r²SCAN single point with band energies, 5 runs (spin-polarised): from 24 s (16 atoms, 144 k-points, bands at 15 k-points) to 42 min (128 atoms, 18 k-points, bands at 76 k-points) on 16 vCPUs, summing to 56 min.", "r²SCAN+SOC single point with band energies (8 atoms, 75 k-points, bands at 8 k-points): 19 s on 4 vCPUs (AMD EPYC).", "r²SCAN+SOC single point with band energies (8 atoms, 75 k-points, with a search for the band edges over many further k-points): 12 s on 16 vCPUs (AMD EPYC).", "The learned potential PET-OMat, first guess at the structure, which DFT may not use (8 atoms): 11 s on 4 vCPUs (AMD EPYC).", "The learned potential PET-OMat, relaxations of the shaken end members, with the choice of their supercell (128 atoms): 54 s on 4 vCPUs (AMD EPYC).", "icet and the learned potential PET-OMat, search for a special quasirandom structure, and its relaxation to start DFT from, 2 runs (128 atoms): 44 to 49 s each on 4 vCPUs (AMD EPYC).", "Together these used 29 vCPU-hours.", "Of these, the runs added for a random alloy's supercell (methods run: r²SCAN, a learned potential) used 29 vCPU-hours.", "A calculation may also rest on runs that weren't added for it.", "Its runs, timed or not, include those on its pure end members."]}}